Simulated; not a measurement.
{"formula": "CoSn4", "space_group": "Fdd2", "property": "electric field gradients and quadrupole couplings", "method": {"name": "r²SCAN", "program": "dft", "known_error": "In our tests on 74 crystals, 83 quadrupole couplings of various elements lay typically 10% from the measured ones, and within 25% four times in five, though small ones can be far off."}, "notes": ["The gradients are for atoms at rest. Vzz is the tensor's principal value of largest size. A coupling is the size of eQVzz/h, for the isotope's tabulated quadrupole moment Q (Stone, IAEA, INDC(NDS)-0833, 2021). A site's number counts its element's sites in the structure's order.", "Spin–orbit coupling is left out, which can move the gradients at and beside Sn. In our tests it moved some heavy elements' by next to nothing, and Bi's in Bi₂Se₃ by over half.", "The remaining notes are on the crystal's structure and ground state.", "r²SCAN puts the magnetic metals Cr, Fe and Co too low in energy beside many of their compounds, so one that has been made can seem unstable, most of all where that element is among its competing phases. r²SCAN puts grey tin, the reference for Sn, about 0.1 eV per atom too far below white tin, the metal (against the real difference in Mehl et al., arXiv:2010.07168). So a metal's formation energy can be about 0.1 eV too high for each Sn atom, as our fit to measured intermetallics also finds, with a wide scatter. That changes its energy above the hull only where elemental Sn is a competing phase."], "caution": "Some of these results are doubtful; see the notes after them.", "values": {"sites": {"Co": {"Vzz_1e21_V_per_m2": -1.76, "asymmetry": 0.94, "Vzz_axis": "at 68° to its shortest bond (to Sn)", "isotope": "59Co", "quadrupole_coupling_size_MHz": 17.9, "highest_NQR_line_MHz": 3.47}, "Sn1": {"Vzz_1e21_V_per_m2": -26.2, "asymmetry": 0.83}, "Sn2": {"Vzz_1e21_V_per_m2": -23.7, "asymmetry": 0.34}}}, "structure": {"cell": {"a": 10.796, "b": 11.502, "c": 7.693}, "sites": [["Co", "8a", 0, 0, 0], ["Sn", "16b", 0.0476, 0.1445, 0.2289], ["Sn", "16b", 0.1021, 0.1175, 0.7623]], "relaxed_in": "r²SCAN", "starting_structure": "a calculated one from the Open Quantum Materials Database"}, "ground_state": {"method": "r²SCAN", "program": "dft", "energy_above_hull_meV_per_atom": 165, "magnetic_order": "none"}, "notes_on_the_results": {"notes": ["By Löwdin's projections, Co's d orbitals hold 8.11 electrons, and dxy + dx²−y² − (dxz + dyz)/2 − dz² is −0.09, with z along the axis of Vzz. These counts move charge from anions to cations, so they compare only between sites with like neighbours, and to about 0.03 electron. A positive imbalance makes Vzz more positive, but uneven p orbitals, which aren't counted, often outweigh it.", "At Sn1 and Sn2, a coarser mesh of k-points may change the gradient by up to a quarter, or by 0.04 × 10²¹ V/m² where it is small.", "Where the asymmetry is near 1, Vzz's sign and axis say little.", "The remaining notes are on the crystal's structure and ground state.", "Another structure of this formula, one built by analogy with a form of RhSn₄, in space group I4_1/acd, lies 78 meV per atom below the crystal."]}, "run_times": {"this_property": ["r²SCAN single point with electric field gradients, 2 runs (10 atoms): 54 s (768 k-points) and 57 s (13×13×13 k-mesh) on 16 vCPUs.", "r²SCAN single point (10 atoms, 8×8×8 k-mesh): 20 s on 16 vCPUs (AMD EPYC).", "Together these used 35 vCPU-minutes."]}}